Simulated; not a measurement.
{"formula": "BaAgAuSn2", "space_group": "I-4m2", "property": "orbital make-up of the electronic states", "method": {"name": "r²SCAN, with Löwdin's projections of the states", "program": "our DFT code", "known_error": "In our tests on 61 crystals, our DFT code and VASP agreed within 0.05 eV on a centre and 1 point on a share nine times in ten, but another choice of orbitals often changes a share by 10 to 60% of itself, and typically moves a centre by 0.1 eV, or by 0.3 for an early metal's d and 0.7 for a metal's p."}, "notes": ["Our DFT code projects the states on free atoms' orbitals, made orthogonal by Löwdin's method, and our own script averages over energy, so counts and shares are approximate.", "A shell's centre is the mean energy of the middle 80% of its filled states, over all its element's atoms, and its marks are the means around their 10% and 90% points. Its count includes its share of the bonds, so a formally empty shell has one too.", "Energies are from the Fermi level, and states are counted down to −12 eV, or −17 for Ba 5p, Sn 5s and Sn 5p. A shell may have gaps between its marks, so its centre is a mean and needn't be a level. Weight in a distant band can pull a mark far out, and the centre too.", "Densities of states are of both spins, and are converged to about 5%, except beside narrow peaks and in dips. Those at the Fermi level are averaged over about 0.1 eV, so beside a steep edge they take in its tail.", "The rest of the states lies in shells that aren't named, such as most elements' outer s, or in no orbital, as between the atoms. Most metals' empty p shells aren't projected on, so their neighbours' counts and shares take in part of that weight.", "The empty d shell of Ba is projected on for the shares, and not for the counts.", "The d shell of Ba is wide enough to take in part of the neighbours' states, so its weight at the Fermi level can be too high.", "These states are calculated without spin–orbit coupling, which would split Au 5d, Ba 5p and Sn 5p."], "structure": {"cell": {"a": 4.858, "c": 11.362}, "sites": [["Ba", "2a", 0, 0, 0], ["Ag", "2c", 0, 0.5, 0.25], ["Au", "2d", 0, 0.5, 0.75], ["Sn", "4e", 0, 0, 0.3718]], "relaxed_in": "r²SCAN", "starting_structure": "a calculated one from the Alexandria database"}, "values": {"filled_shells": {"Ba 5p": {"electrons_per_atom": 6.0, "centre_eV": -13.7, "lower_mark_eV": -13.8, "upper_mark_eV": -13.4}, "Ag 4d": {"electrons_per_atom": 9.8, "centre_eV": -5.02, "lower_mark_eV": -5.6, "upper_mark_eV": -4.2}, "Au 5d": {"electrons_per_atom": 9.7, "centre_eV": -4.65, "lower_mark_eV": -5.5, "upper_mark_eV": -3.5}, "Sn 5s": {"electrons_per_atom": 1.6, "centre_eV": -7.35, "lower_mark_eV": -9.1, "upper_mark_eV": -2.2}, "Sn 5p": {"electrons_per_atom": 3.3, "centre_eV": -2.55, "lower_mark_eV": -6.1, "upper_mark_eV": -0.5}}, "states_at_the_fermi_level_per_eV_per_atom": 0.35, "mean_states_per_eV_per_atom_in_ranges_from_the_fermi_level": {"−1.5 to 0 eV": 0.51, "−0.3 to 0 eV": 0.37, "0 to 0.3 eV": 0.36, "0 to 1.5 eV": 0.27}, "shares_at_the_fermi_level_percent": {"Sn 5p": 53, "Ba 5d": 23, "Au 5d": 5, "Sn 5s": 5, "Ag 4d": 4, "the rest": 10}, "states_at_the_fermi_level_per_eV_per_atom_of_its_element": {"Ba 5d": 0.4, "Ag 4d": 0.064, "Au 5d": 0.092, "Sn 5s": 0.045, "Sn 5p": 0.46}}, "ground_state": {"method": "r²SCAN", "program": "our DFT code", "energy_above_hull_meV_per_atom": 16, "magnetic_order": "none"}, "notes_on_the_results": {"notes": ["Within 1.5 eV of the Fermi level the density of states, per eV and atom and averaged over about 0.1 eV, is highest (0.69) at −0.90 eV. It stays above half of that from −2.53 to +0.42 eV, which reaches beyond those 1.5 eV. Within 1.5 eV of the Fermi level it is lowest (0.17) at +1.45 eV."]}, "run_times": {"this_property": ["Our DFT code, r²SCAN single point with density of states, 2 runs (5 atoms, 8×8×8 k-mesh, 15×15×15 k-mesh for the density of states): 68 to 77 s each on 4 vCPUs (AMD EPYC).", "Of these, the runs added for the analysis of the shells (methods run: r²SCAN) used 5.1 vCPU-minutes.", "Of these, the runs added for the analysis of the Fermi level (methods run: r²SCAN) used 4.5 vCPU-minutes.", "A calculation may also rest on runs that weren't added for it."]}}